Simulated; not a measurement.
{"formula": "ScHfNiRu", "space_group": "F-43m", "property": "Mössbauer parameters", "of": {"nucleus": "99Ru"}, "method": {"name": "r²SCAN", "program": "dft", "known_error": "In our tests its isomer shifts missed 11 measured ones by 0.06 mm/s on average, of a range of 1.9."}, "notes": ["The parameters are for atoms at rest. Velocities are for the γ ray of 89.4 keV.", "The hyperfine field rests on the calculated magnetic order, leaves out its orbital and dipolar parts, which can be as large, and isn't given as a value. In our tests on two oxides, with parallel spins, it was 0.9 and 2.9 times the measured one.", "The isomer shift is against Ru metal, from the density at the nucleus by a straight line that is fitted to the measured shifts of 11 sites. Four of those are complex ions, which we calculated in salts of our own choice.", "The values leave out spin–orbit coupling."], "caution": "Some of these results are doubtful; see the notes after them.", "structure": {"cell": {"a": 6.375}, "sites": [["Sc", "4a", 0, 0, 0], ["Hf", "4b", 0.5, 0.5, 0.5], ["Ni", "4c", 0.25, 0.25, 0.25], ["Ru", "4d", 0.75, 0.75, 0.75]], "relaxed_in": "r²SCAN", "starting_structure": "a calculated one from the Alexandria database"}, "values": {"sites": {"Ru": {"isomer_shift_mm_per_s": 0.19, "quadrupole_coupling_mm_per_s": 0, "contact_hyperfine_field_T": null}}}, "ground_state": {"method": "r²SCAN", "program": "dft", "energy_above_hull_meV_per_atom": 72, "magnetic_order": "ferromagnetic", "kind_of_order_is_decided_in_this_method": false}, "notes_on_the_results": {"notes": ["The run for the nuclei lost most of the crystal's weak moments, so its values aren't those of the magnetic state.", "At Ru the calculation gives a contact hyperfine field of zero.", "By Löwdin's projections, Ru's d orbitals hold 7.54 electrons. These counts move charge from anions to cations, so they compare only between sites with like neighbours, and to about 0.03 electron.", "The remaining notes are on the crystal's structure and ground state.", "The magnetic order is undecided, since the lowest states are too close to rank with confidence. DFT often gives a metal weak moments that the real one lacks, so this one's may not be real."]}, "run_times": {"this_property": ["r²SCAN single point with electric field gradients (4 atoms, 25×25×25 k-mesh, spin-polarised): 1.8 min on 16 vCPUs (AMD EPYC).", "r²SCAN single point with electric field gradients (4 atoms, 18×18×18 k-mesh, spin-polarised): 3.1 min on 4 vCPUs (AMD EPYC).", "r²SCAN single point (4 atoms, 3,456 k-points, spin-polarised): 2.1 min on 4 vCPUs (AMD EPYC).", "Together these used 49 vCPU-minutes."]}}